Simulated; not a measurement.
{"formula": "LaPtAlGe2", "space_group": "I4mm", "property": "Bader charges", "method": {"name": "r²SCAN, with Bader's analysis of the density", "program": "our DFT code", "known_error": "In our tests on over 100 crystals, our DFT code's and VASP's mean charges of an element differed by 0.01 e in the median, and by about 0.3 e at most, in perchlorates, where our DFT code's match a calculation with all the electrons."}, "notes": ["A Bader charge is not an oxidation state: in a salt it's usually smaller, and in an alloy it also counts how the atoms share the space.", "Our own script averages the atoms' charges, and gives any maximum of the density on a bond between two like atoms of a non-metal or metalloid to those atoms.", "Electrons between the atoms, as in an electride, count as an atom's unless the density has a maximum there.", "The values leave out spin–orbit coupling."], "structure": {"cell": {"a": 4.5, "c": 9.953}, "sites": [["La", "2a", 0, 0, 0], ["Pt", "2a", 0, 0, 0.3613], ["Al", "2a", 0, 0, 0.6046], ["Ge", "4b", 0, 0.5, 0.2459]], "relaxed_in": "r²SCAN", "starting_structure": "a calculated one from the Open Quantum Materials Database"}, "values": {"mean_charges_e": {"La": 1.59, "Pt": -1.74, "Al": 1.44, "Ge": -0.64}, "mean_basin_volumes_Å3": {"La": 22.0, "Pt": 26.5, "Al": 9.7, "Ge": 21.3}}, "ground_state": {"method": "r²SCAN", "program": "our DFT code", "energy_above_hull_meV_per_atom": 79, "magnetic_order": "none"}, "run_times": {"this_property": ["Our DFT code, r²SCAN single point with Bader charges (5 atoms, 864 k-points): 18 s on 4 vCPUs (AMD EPYC)."]}}